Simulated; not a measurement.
{"capacitor": "A film of polar (Pca2₁) ZrO₂ (111), 6 cation planes thick, at the polar bulk's lattice, between Mo-ended MoN(0001) electrodes", "model": "It's a periodic stack at 0 K, which starts as one domain with abrupt, coherent interfaces, though the search may move their outermost anions. One slab of the electrode joins the film's top to the next image's bottom, which shorts the capacitor. The cell's area is 45.7 Å², each plane has 4 of the film's cations, and the electrodes are strained onto it. Unless a change is named, the film starts stoichiometric, with each face ending in a whole plane of O, one for each outermost cation. Its polar axis is at about 55° to its normal. Polarisation is counted from the cubic fluorite's, with every O kept between its two planes of cations.", "method": "Plane-wave PAW DFT in VASP 6.6.1 at 520 eV, with 4 irreducible k-points, Gaussian smearing of 0.15 eV and no spin. For each face the learned potential PET-MAD proposed structures, from a basin-hopping search of the registry and the outermost atoms' places, at one orientation of the electrode. Where it found several low ones, they were ranked by three DFT steps each, in a film of 4 cation planes whose middle was held as in the bulk. The whole stack's atoms and its third cell vector were then relaxed in r²SCAN+rVV10, with PET-MAD proposing the steps. Every other method is a single point on that structure. A barrier is the distance from the Fermi level to the film's band edge, extrapolated to its outermost cations along the straight line of the electrostatic potential at its middle's atoms, whose slope is the field. In a polar (001) fluorite that line is fitted with a tail from each face, which falls to 31% a plane, so its field is the one that the middle would have without the faces' distortions. r²SCAN+rVV10's edges are those of a crystal that repeats the film's middle, on a Γ-centred mesh and without spin–orbit coupling. Each other method's edges are those, moved by its difference from r²SCAN+rVV10 in the bulk. r²SCAN+rVV10, PBEsol, LDA and RPBE, whose gaps are too small, are each self-consistent in the whole stack, as is TASK, whose gap is wider. The values with HSE06's edges keep r²SCAN+rVV10's potential and Fermi level in the stack. The polarisation is the Berry phase of the crystal that repeats the middle, and the displacement field adds the electrons' response to the film's field, by PBEsol's optical permittivity. A layer's offset is null where it lacks a fifth or more of the bulk's anions. A contact is a pair within 1.2 times the sum of its covalent radii, and isn't a bond where anions lie between two metals.", "known_errors": "These ideal interfaces miss our marks against measured ones, which are rough, oxidised and full of defects. Our 52 barriers with HSE06's edges are a mean of 0.6 eV (28%) off, counting three that we couldn't calculate as wholly wrong, and their changes between electrodes 0.47 eV (94%), with 71% of signs right. In GaN the Fermi level always came out too near the valence band, by up to 1.2 eV. In our own tests, HSE06 in the whole stack differed from its edges alone by a mean of 0.15 eV, and by up to 0.7 (25%). An electrode twice as thick moved two stacks' barriers by up to 0.07 eV (3%), and Quantum ESPRESSO matched VASP's PBEsol barriers to a mean of 0.01 eV (under 1%). The barriers' changes on switching also miss our mark. Eight are a mean of 0.7 eV (130%) from measured ones, which is worse than guessing no change. SrRuO₃'s screening length on BaTiO₃ is 2.1 and 3.4 times two measured ones. An electrode twice as thick moved two stacks' changes by 0.05 eV (14 and 10%). Faces of nearly the same energy can have very different barriers, and the search can miss a lower one. Between HfO₂, Hf₀.₅Zr₀.₅O₂ and ZrO₂ on one electrode, beyond the usual shift between those films, 30% of the barriers differed by over 0.25 eV (14% of their mean), and the worst by 2.5 eV, which can reverse the change on switching. So such a difference may come from the face that was found, and not from the film or electrode.", "numerical_checks": "The relaxation took 5 DFT points, and left a largest force of 0.027 eV/Å. A single point with spin ended with no moment over 0.05 µB. A finer k-mesh moves PBEsol's barriers by up to 0.019 eV (0.5% of its gap), and the voltage across the film from -0.188 to -0.203 V (by 8%).", "the_film's_bulk": {"lattice": "stress-free", "atoms_in_its_cell": 12, "that_cell's_r²SCAN+rVV10_edges_A": [5.269, 5.059, 5.081], "angles_deg": [90.0, 90.0, 90.0], "gaps_eV": {"r²SCAN+rVV10": 4.39, "PBEsol": 3.83, "LDA": 3.79, "RPBE": 3.93, "TASK": 5.1, "HSE06": 5.53}, "the_polar_phase's_r²SCAN+rVV10_polarisation_across_the_film_uC_per_cm2": 31.7, "its_PBEsol_optical_permittivity": 5.53}, "the_electrodes": {"crystal": "NiAs-type MoN", "face": "Mo-ended MoN(0001)", "r²SCAN+rVV10_bulk_a_b_c_A": [2.852, 2.852, 5.681], "principal_strains_to_fit_the_film_percent": [-2.5, -5.0], "atomic_planes": 9, "atoms_in_its_first_plane": {"Mo": 7}}, "on_switching": {"about": "The downward state is the upward one inverted. Each polarity has its own lowest interfaces, so these include any change in their bonding or registry, which a real electrode may not follow. The effective screening length is ε₀ times the barrier's change over the displacement field's, and is negative where that bonding outweighs the imperfect screening.", "either_electrode": {"electron_barrier_with_the_polarisation_pointing_away_less_towards_it_eV": {"r²SCAN+rVV10": 0.21, "PBEsol": 0.19, "LDA": 0.18, "RPBE": 0.19, "TASK": 0.25, "the_methods_agree_in_sign": "yes", "PBEsol_on_a_finer_k-mesh": 0.2}, "r²SCAN+rVV10_effective_screening_length_A": 0.033}}, "polarised_upwards": {"outcome": "It stays polar, with 90% of the bulk's polarisation across its middle, though at a face it became distorted.", "between_the_outermost_cation_planes_A": 14.86, "barriers_at_the_bottom_and_top_eV": {"HSE06's edges on r²SCAN+rVV10's line-up": {"for_electrons": [1.67, 1.46], "for_holes": [3.86, 4.07]}, "r²SCAN+rVV10": {"for_electrons": [1.26, 1.05], "for_holes": [3.13, 3.34]}, "PBEsol": {"for_electrons": [1.06, 0.87], "for_holes": [2.77, 2.95]}, "LDA": {"for_electrons": [1.02, 0.84], "for_holes": [2.77, 2.95]}, "RPBE": {"for_electrons": [1.12, 0.93], "for_holes": [2.8, 3.0]}, "TASK": {"for_electrons": [1.56, 1.31], "for_holes": [3.54, 3.79]}, "PBEsol_on_a_finer_k-mesh": {"for_electrons": [1.08, 0.88], "for_holes": [2.75, 2.95]}}, "upward_field_in_the_film_MV_per_cm": {"r²SCAN+rVV10": -1.4, "PBEsol": -1.3, "LDA": -1.2, "RPBE": -1.3, "TASK": -1.7}, "r²SCAN+rVV10_in_the_middle": {"upward_polarisation_of_its_structure_at_no_field_uC_per_cm2": 28.4, "upward_displacement_field_uC_per_cm2": 27.7, "strain_across_the_film_percent": 0.1}, "r²SCAN+rVV10_cation_planes_from_the_bottom": {"height_A": [0.0, 2.99, 5.96, 8.92, 11.89, 14.86], "cations'_offset_above_their_layer's_anions_A": [0.16, 0.16, 0.15, 0.15, 0.15, 0.1], "that_offset_in_the_bulk_A": [0.17, 0.17, 0.17, 0.17, 0.17, 0.17], "states_at_the_Fermi_level_per_eV_and_cation": [0.046, 0.0026, 0.00018, 0.00043, 0.0096, 0.16], "nearest_phase_of_each_layer": ["polar upwards, but distorted", "polar upwards", "polar upwards", "polar upwards", "polar upwards", "distorted"], "cations'_mean_Bader_charge_e": [2.51, 2.68, 2.68, 2.68, 2.68, 2.39]}, "r²SCAN+rVV10_interfaces": {"bottom": {"outermost_cations_to_the_electrode's_first_plane_A": 2.84, "that_plane's_buckling_A": 0.23, "outermost_non-metals'_heights_beyond_those_cations_A": {"O": [0.62, 0.72, 0.82, 1.21]}, "contacts_from_the_film_to_the_electrode": [{"pair": "O–Mo", "per_nm2": 15.3, "shortest_and_mean_A": [2.02, 2.2]}, {"pair": "Zr–Mo", "per_nm2": 30.6, "shortest_and_mean_A": [2.97, 3.36]}], "Bader_charge_of_the_electrode's_nearer_half_e_per_nm2": 2.17, "outermost_non-metals'_mean_Bader_charges_e": {"O": -1.28}, "search": "PET-MAD relaxed 192 structures, and DFT tried 4. In J/m² over the chosen one they had 0.00, 0.07, 0.20, 0.10 in r²SCAN+rVV10, roughly, and 0.00, 0.06, 0.10, 0.18 on PET-MAD."}, "top": {"outermost_cations_to_the_electrode's_first_plane_A": 2.7, "that_plane's_buckling_A": 0.22, "outermost_non-metals'_heights_beyond_those_cations_A": {"O": [0.22, 0.46, 1.06, 1.12]}, "contacts_from_the_film_to_the_electrode": [{"pair": "O–Mo", "per_nm2": 17.5, "shortest_and_mean_A": [2.15, 2.27]}, {"pair": "Zr–Mo", "per_nm2": 37.2, "shortest_and_mean_A": [2.79, 3.37]}], "Bader_charge_of_the_electrode's_nearer_half_e_per_nm2": 1.24, "outermost_non-metals'_mean_Bader_charges_e": {"O": -1.31}, "search": "PET-MAD relaxed 192 structures, and DFT tried 4. In J/m² over the chosen one they had 0.00, 0.19, 0.18, 0.17 in r²SCAN+rVV10, roughly, and 0.00, 0.13, 0.13, 0.14 on PET-MAD."}}, "r²SCAN+rVV10_structure": {"formula": "O48Zr24Mo35N28", "cell_A": [[-3.504, 6.256, 0.0], [-7.305, 0.0, 0.0], [-2.245, 1.425, 32.044]], "only_these_atoms_are_printed": "those from 0.7 Å inside the outermost cations' planes to 3.7 Å outside", "atoms_x_y_z_A": "Mo -6.51 0.06 -2.97; Mo -5.95 2.62 -2.92; Mo -4.01 0.94 -2.88; Mo -7.99 4.43 -2.83; Mo -1.33 1.75 -2.79; Mo -3.34 3.66 -2.76; Mo -5.42 5.36 -2.74; O -5.58 1.13 -1.21; O -7.83 4.40 -0.82; O -1.16 1.53 -0.72; O -3.33 4.14 -0.62; O -5.47 5.31 -0.45; Zr -3.52 6.19 -0.09; Zr -7.29 6.24 -0.07; Zr -5.22 3.20 -0.04; Zr -9.01 3.18 0.21; O -3.66 1.96 0.61; O -5.05 5.49 14.19; Zr -6.76 4.33 14.75; Zr -3.29 4.32 14.84; Zr -4.93 1.32 14.93; Zr -1.01 1.26 14.94; O -8.66 3.58 15.08; O -6.63 0.02 15.32; O -5.09 3.47 15.92; O -2.99 1.65 15.99; Mo -8.27 4.08 17.45; Mo -10.26 5.97 17.45; Mo -5.60 4.94 17.58; Mo -4.04 0.54 17.58; Mo -6.14 2.38 17.59; Mo -3.54 3.19 17.62; Mo -1.57 1.41 17.67"}}, "run_times": ["r²SCAN+rVV10 relaxation of the film's bulk crystal in VASP (12 atoms): 715 s on 32 vCPUs (AMD EPYC).", "r²SCAN+rVV10, PBEsol, LDA, RPBE, TASK band edges of the film's bulk crystal in VASP (12 atoms): 106 s on 32 vCPUs (AMD EPYC).", "HSE06 band edges of the film's bulk crystal in VASP (12 atoms): 2,530 s on 32 vCPUs (AMD EPYC).", "r²SCAN+rVV10 Berry phases and PBEsol optical permittivity of the film's bulk crystal in VASP (12 atoms): 964 s on 32 vCPUs (AMD EPYC).", "r²SCAN+rVV10 relaxation of an electrode's bulk crystal in VASP (4 atoms): 337 s on 16 vCPUs (Intel Xeon).", "search for an interface's structure with the learned potential PET-MAD, 2 runs (99 atoms): 449 to 645 s each on 32 vCPUs (AMD EPYC).", "first relaxation of a capacitor with the learned potential PET-MAD, 8 runs (111 to 135 atoms): 14 to 24 s each on 8 vCPUs (AMD EPYC, Intel Xeon).", "r²SCAN+rVV10 relaxation of a capacitor in VASP, with steps from PET-MAD, 8 runs (111 to 135 atoms): 1,212 to 2,448 s each on 32 vCPUs (AMD EPYC, Intel Xeon).", "r²SCAN+rVV10 single point of a capacitor in VASP, with Bader charges by critic2 (135 atoms): 705 s on 32 vCPUs (AMD EPYC).", "PBEsol, LDA, RPBE single points of a capacitor in VASP (135 atoms): 1,225 s on 32 vCPUs (AMD EPYC).", "PBEsol single point of a capacitor in VASP (135 atoms): 939 s on 32 vCPUs (AMD EPYC).", "r²SCAN+rVV10 single point of a capacitor with spin in VASP (135 atoms): 2,932 s on 32 vCPUs (AMD EPYC).", "TASK single point of a capacitor in VASP (135 atoms): 619 s on 32 vCPUs (AMD EPYC).", "r²SCAN+rVV10 band edges and Berry phase of a crystal that repeats the film's middle in VASP (12 atoms): 96 s on 32 vCPUs (AMD EPYC)."]}